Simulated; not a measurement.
{"formula": "Pb2YPaS6", "space_group": "R3", "property": "effective masses", "method": {"name": "r²SCAN+rVV10 without spin–orbit coupling or phonons, as the bare bands' conductivity masses, averaged over each edge's carriers at 300 K", "program": "The DFT code and BoltzTraP2 26.3.1"}, "notes": ["A carrier's mass is the harmonic mean over directions.", "The distance to the next band is the least at one k-point, among the states within 0.1 eV of the edge.", "A density-of-states mass gives the effective density of states at 300 K, and can lie under the conductivity mass where a band isn't parabolic.", "Values are capped at 50 mₑ. A heavier mass is only rough, and the interpolation's noise can make it far too light.", "In reality an actinide's 5f bands are much changed by spin–orbit coupling and by correlation, which are left out, so the figures for any edge that is made of them are only a rough guide.", "Coordinates of k are in the reciprocal axes of the conventional cell.", "The remaining notes are on the crystal's structure and ground state.", "Few compounds of Pa have been made, so a missing competing phase is likelier than usual.", "Without spin–orbit coupling, the gap in r²SCAN+rVV10 of a compound of Pb, Bi or Po can be far wider than the real one, as it is in PbTe and Bi₂Te₃.", "With spin–orbit coupling a gap in r²SCAN+rVV10 is usually too narrow, so it needn't be nearer the real one than the gap without."], "caution": "Some of these results are doubtful; see the notes after them.", "structure": {"cell": {"a": 7.17, "c": 18.088}, "sites": [["Pb", "3a", 0, 0, 0], ["Pb", "3a", 0, 0, 0.4972], ["Y", "3a", 0, 0, 0.2089], ["Pa", "3a", 0, 0, 0.7064], ["S", "9b", 0.0661, 0.3417, 0.7811], ["S", "9b", 0.0675, 0.7112, 0.2821]], "relaxed_in": "r²SCAN+rVV10", "starting_structure": "a calculated one from the Alexandria database"}, "values": {"electron_mass_mₑ": "over 50", "electron_masses_by_direction_mₑ": {"in the ab plane": "over 50", "along c": "over 50"}, "electron_density_of_states_mass_mₑ": 31, "effective_density_of_conduction_states_at_300_K_per_cm3": 4.4e+21, "conduction_bottom_at": "zone-boundary point k = (0, 0, 1.5)", "distance_to_the_next_conduction_band_eV": 0.11, "hole_mass_mₑ": 2.8, "hole_masses_by_direction_mₑ": {"in the ab plane": 3.0, "along c": 2.6}, "hole_density_of_states_mass_mₑ": 5.5, "effective_density_of_valence_states_at_300_K_per_cm3": 3.3e+20, "valence_top_at": "near k = (0.13, 0.07, 0.07)", "distance_to_the_next_valence_band_eV": 0.09}, "ground_state": {"method": "r²SCAN+rVV10", "program": "dft", "energy_above_hull_meV_per_atom": 28, "magnetic_order": "none"}, "notes_on_the_results": {"notes": ["Electrons, whose edge lies at the zone-boundary point k = (0, 0, 1.5): 78 mₑ in the ab plane and 50 along c, with a harmonic mean of 66. Their density-of-states mass, with all bands and valleys, is 31.1 mₑ. At the edge's own wavevector, the next band lies 0.20 eV higher. Among the states within 0.1 eV of the edge, that vertical distance falls to about 0.11 eV.", "HSE06 puts the conduction bottom at zone-boundary point k = (0.5, 0, 0.5), so the electrons' masses may differ from these.", "HSE06 puts the valence top near k = (0.11, 0.11, 0), so the holes' masses may differ from these."], "on_the_method": {"known_error": "We have no test on bands as narrow as its electrons', whose masses depend strongly on the functional, and whose real carriers often hop as small polarons."}}, "run_times": {"this_property": ["r²SCAN+rVV10 single point with band energies, 2 runs (10 atoms, 50 k-points): 13 s (bands at 2 k-points) and 36 s (bands at 40 k-points) on 4 vCPUs (Intel Xeon).", "r²SCAN+rVV10 single point with band energies, 4 runs (10 atoms, 50 k-points): from 24 s (bands at 268 k-points) to 54 s (bands at 320 k-points) on 16 vCPUs (Intel Xeon), summing to 2.4 min.", "BoltzTraP2, band interpolation and Boltzmann transport (10 atoms, 7 bands, 550 irreducible k-points): 5 s on 4 vCPUs (AMD EPYC).", "Together these used 42 vCPU-minutes."]}}